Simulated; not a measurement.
{"formula": "TlMoF6", "space_group": "C2/m", "property": "refractive index and optical absorption", "method": {"name": "r²SCAN+U by independent particles, moved to HSE06's gap, without excitons, local fields, phonons or spin–orbit coupling", "program": "dft", "known_error": "We have no test on magnets, and in our tests on 54 other crystals with direct gaps over 1.2 eV, it missed the refractive index measured below the gap by 3% on average."}, "notes": ["In a magnet one shift for all transitions is crude, and those within an ion's own shell, which colour many such crystals, are missing. With Tl, spin–orbit coupling could lower the edge by anything from almost nothing to about 1.2 eV, and no value from this spectrum is corrected for that. If p, d or f levels of Tl form a band edge, spin–orbit coupling mixes them, which can brighten a weak or forbidden transition, though not one that parity forbids, and can shrink the spread between polarisations.", "Spin–orbit coupling, which is left out, may change the gap and this spectrum.", "The onsets share the error of HSE06's gap. In our one test on a magnet of a 4d or 5d metal HSE06's gap was about 2 eV wider than the measured one, and in 44 magnetic insulators of 3d metals it missed by 0.7 eV on average.", "Coordinates of k are in the reciprocal axes of the conventional cell.", "The remaining notes are on the crystal's structure and ground state.", "The gap in r²SCAN+U may be too narrow, but a U on Mo or W can also open a gap in a crystal that is really a metal.", "r²SCAN+U can choose the wrong magnetic order, or give one to a crystal that really has none.", "A U can give moments to a compound with one d electron that really has none, as it does the metal SrVO₃, and VO₂, whose ions really pair.", "With a U, an order of the d orbitals can distort a crystal far more than it really does."], "caution": "Some of these results are doubtful; see the notes after them.", "structure": {"cell": {"a": 6.875, "b": 7.851, "c": 5.019, "beta": 101.13}, "sites": [["Tl", "2a", 0, 0, 0], ["Mo", "2d", 0, 0.5, 0.5], ["F", "4i", 0.2396, 0, 0.5816], ["F", "8j", 0.0847, 0.3279, 0.7568]], "relaxed_in": "r²SCAN+U (U = 2.7 eV on Mo)", "starting_structure": "a calculated one, made by putting other elements into a structure from the Materials Project or the Crystallography Open Database and relaxing it with the learned potential PET-OMat"}, "values": {"refractive_index_at_long_wavelengths": 1.72, "electronic_permittivity": 2.96, "refractive_index_at_589_nm": 1.77, "refractive_index_at_589_nm_by_polarisation": {"at 31° from a": 1.75, "along b": 1.77, "at 42° from c": 1.79}, "birefringence_at_long_wavelengths": 0.03, "birefringence_at_589_nm": 0.04, "abbe_number": null, "onset_of_direct_absorption_at_1_per_μm_eV": 3.82, "onset_above_band_gap_eV": 1.76, "onset_of_direct_absorption_at_10_per_μm_eV": 5.52, "direct_absorption_at_589_nm_per_μm": 0.091, "efficiency_of_an_ideal_solar_cell_0.5_μm_thick_by_direct_absorption_percent": 3.3}, "ground_state": {"method": "r²SCAN+U", "program": "dft", "energy_above_hull_meV_per_atom": 6, "magnetic_order": "ferromagnetic", "kind_of_order_is_decided_in_this_method": false}, "notes_on_the_results": {"notes": ["Every transition is moved up by 0.52 eV, which makes the least direct gap 2.07 eV, as in HSE06. That is also its band gap, to within 0.02 eV.", "The transition across r²SCAN+U's least direct gap, at the zone-boundary point k = (0.5, 0.5, −0.5), is forbidden or nearly so: its Kane energy 2|p|²/m is under 0.01 eV. No transition at that point up to 3.0 eV higher has a mean Kane energy of 1 eV.", "Direct absorption that is under 1 per μm, but can still matter in a thick piece, begins at the least direct gap of 2.07 eV.", "Some polarisation reaches 1 per μm at 2.36 eV, but from 2.46 to 3.79 eV none does, and only at 3.85 eV do they all. The first polarisation lies at 30° from c and the last at 32° from a, 77° apart. In between, the strongest absorption falls back to 0.00 per μm, at 2.64 eV.", "Up to 9 eV, the mean ε₂, smoothed by 0.1 eV, has peaks of 0.38 at 4.1 eV, 3.1 at 6.2 eV and 4.3 at 8.2 eV.", "Light of 589 nm lies above the direct gap, so the index there is the real part of a complex one, which we haven't tested and which can change fast with the wavelength. The mean index rises by 0.0088 from 656 to 486 nm, for an Abbe number of 86.7, which doesn't count, since the crystal absorbs at or near those wavelengths.", "Sunlight (AM1.5G) offers 13.3 mA/cm² above the band gap of 2.06 eV, of which a film 500 nm thick on a mirror, with no reflection at its front, absorbs 2.1. With only the radiative loss of a perfect absorber with that gap, a film's efficiency would be 3.3%.", "A weaker band lies below the main absorption, and the onset at 1 per μm may be either's.", "The remaining notes are on the crystal's structure and ground state.", "The crystal's relaxation began in space group R-3m with 8 atoms in the primitive cell, and didn't keep that symmetry.", "The crystal lies 6 meV per atom above another structure of this formula, one built by analogy with a form of KCrF₆, in space group P-1.", "The magnetic order is undecided, since the lowest states are too close to rank with confidence.", "The gap depends on the order: in r²SCAN+U and on the same k-points, another state, with opposed spins and no net moment, has a gap that is 0.14 eV wider."]}, "run_times": {"this_property": ["HSE06 single point with band energies (8 atoms, 54 k-points, bands at 6 k-points, spin-polarised): 29 s on 16 vCPUs (Intel Xeon).", "r²SCAN+U single point with independent-particle optics (8 atoms, 288 k-points, 68 bands, k·p interpolation between the k-points, spin-polarised): 61 s on 16 vCPUs (Intel Xeon).", "r²SCAN+U single point with independent-particle optics (8 atoms, 288 k-points, 1 k-point for the optics, 18 empty bands, spin-polarised): 16 s on 16 vCPUs (AMD EPYC).", "Together these used 28 vCPU-minutes."]}}